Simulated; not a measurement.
{"formula": "BaMn2O4(O2)2", "space_group": "Fddd", "property": "band gap and magnetic moments under pressure", "method": {"name": "r²SCAN, from cells of slightly less and more volume with the shape and atoms relaxed, at 0 K", "program": "dft", "known_error": "In our tests of r²SCAN on nine mostly stiff crystals without moments, the gap's dE/d ln V was on average 1.0 eV from the measured one and its dE/dP 7 meV per GPa, though a soft crystal's error per GPa can be many times that, and those tests say nothing of a magnet's slopes."}, "notes": ["The remaining notes are on the crystal's structure and ground state.", "r²SCAN can choose the wrong magnetic order, or give one to a crystal that really has none."], "caution": "The crystal's structure or ground state is in some doubt; see the notes after the results.", "values": {"gap_slope_with_pressure_meV_per_GPa": -32.3, "gap_slope_with_log_volume_eV": 1.25, "least_direct_gap_slope_with_log_volume_eV": 1.33, "log_moment_slope_with_log_volume": 0.24, "hydrostatic_bulk_modulus_GPa": 38.7}, "structure": {"origin_choice": 2, "cell": {"a": 5.327, "b": 14.167, "c": 15.655}, "sites": [["Ba", "8a", 0.125, 0.125, 0.125], ["Mn", "16f", 0.125, 0.379, 0.125], ["O", "32h", 0.0021, 0.1215, 0.4916], ["O", "32h", 0.1189, 0.0387, 0.8998]], "relaxed_in": "r²SCAN", "starting_structure": "a calculated one from the Open Quantum Materials Database"}, "ground_state": {"method": "r²SCAN", "program": "dft", "energy_above_hull_meV_per_atom": 161, "band_gap_eV": 0.84, "magnetic_order": "antiferromagnetic"}, "notes_on_the_results": {"notes": ["With 2% less and more volume (steps of 0.02 in ln V), and the shape and atoms relaxed, in the same magnetic order, the pressure changes by +0.82 and −0.73 GPa, which is a bulk modulus of 38.7 GPa. Each 1% of volume changes a by 0.00%, b by 0.15% and c by 0.85%.", "The r²SCAN gap changes by −26 meV when squeezed and by +24 meV when stretched, so dE/d ln V is 1.25 eV and dE/dP is −32.3 meV per GPa.", "The least direct gap changes by −27 meV when squeezed and by +26 meV when stretched, so its dE/d ln V is 1.33 eV and its dE/dP is −34.4 meV per GPa.", "The integral of the spin density's size, which is 0.67 μB per atom, changes by −0.49% when squeezed and by +0.46% when stretched, so d ln m/d ln V is 0.24.", "The remaining notes are on the crystal's structure and ground state.", "Another structure of this formula, one from the Materials Project in space group Fddd too but with its atoms arranged differently, lies 34 meV per atom below the crystal.", "In its magnetic order, a distortion strains the crystal by up to 0.2% and shifts atoms by up to 0.07 Å, which is averaged out in the structure that is given.", "Without a U, the gap in r²SCAN of a compound with moments on an open d shell can be several times too narrow."]}, "run_times": {"this_property": ["r²SCAN relaxation in a fixed cell, 7 runs (44 atoms, 72 k-points, spin-polarised): from 49 s (2 steps) to 2.6 min (7 steps) on 16 vCPUs, summing to 12 min.", "r²SCAN single point with band energies, 3 runs (44 atoms, 72 k-points, bands at 36 k-points, spin-polarised): 42 to 53 s each on 16 vCPUs (AMD EPYC), summing to 2.3 min.", "Together these used 3.8 vCPU-hours."]}}